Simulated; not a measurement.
{"material": "amorphous SiO₂/largely crystalline HfO₂ with an oxide layer of 50% Be and 50% Zr", "family": "dipole layers between amorphous silica and largely crystalline hafnia", "design": {"dopant": "Zr", "codopant": "Be", "share": 50}, "added_cations_1e14_per_cm2": {"Be": 3.63, "Zr": 3.63}, "method": "Learned potentials made this structure. NEP89 quenched the two films, and PET-MAD relaxed them, and then, with every mass set to 25 u, melted the middle of the stack at 5000 K, held it at 3200 K for 4.5 ps, cooled it to 1400 K in 9 ps and then to 100 K, and relaxed it. r²SCAN at 500 eV (PAW, Γ point, dipole correction) then relaxed it for up to 12 steps, towards 0.12 eV/Å. Atoms tagged 0 stayed where the potentials put them, and those tagged 2 moved as one body. The undoped stacks' and crystalline oxides' values were calculated beforehand in the DFT code, with the same PAW files. A threshold shift is the vacuum step of a blank, which is the same stack with a layer of HfO₂, less this stack's.", "check_against_measurements": "This method missed its check: for six elements, differences between mean shifts were 0.32 V off, where 0.25 was allowed and predicting no change gives 0.44. That supports a large change's direction, and not its size. The other quantities are unchecked. No measured shift was compared for Be. No measured shift was compared for Zr.", "limits": "There is no silicon channel, gate metal or fixed charge, and the layer was put at the interface by hand. The potentials have no explicit long-range electrostatics. PET-MAD's energies favour large dipoles more than r²SCAN's do, so it probably exaggerates differences between layers. The slab's free faces can set its gap. The melt's height is fixed by an assumed volume for each oxide, which the added thickness mostly repeats.", "note": "This is one small glass. Its step scatters from glass to glass by 0.6 to 1.2 V, depending on the layer, so only the mean of many is a prediction. A state's shares are as the DFT code divides it among the atoms, and another division would give other shares.", "zero_of_the_shifts": "The blank only adds HfO₂ to HfO₂, which should shift nothing, yet its vacuum step lies 0.26 ± 0.05 V from that of the stack with no layer, for an unknown cause. So the zero of these shifts is unsure by about that much, and those from the blank were mostly more negative than the measured ones.", "threshold_shift_of_all_cells_V": {"mean": 0.034, "standard_error": 0.067, "cells": 128, "mean_from_the_stack_with_no_layer": 0.299}, "r2SCAN": {"vacuum_step_hafnia_less_silica_eV": -1.19, "slab_gap_eV": 4.06, "highest_filled_state_shares": {"O": 0.95, "Si": 0.01, "Hf": 0.04, "Zr": 0.01, "Be": 0.0}, "lowest_empty_state_shares": {"O": 0.39, "Si": 0.0, "Hf": 0.6, "Zr": 0.01, "Be": 0.0}, "threshold_shift_V": 0.183, "largest_force_left_eV_per_angstrom": 0.075, "dopants": {"Be": {"effective_coordination_number": 3.67, "oxygen_bond_angstrom": 1.619, "share_of_its_oxygens_on_Si": 0.55, "share_of_its_oxygens_on_Hf": 0.55}, "Zr": {"effective_coordination_number": 5.09, "oxygen_bond_angstrom": 2.08, "share_of_its_oxygens_on_Si": 0.17, "share_of_its_oxygens_on_Hf": 0.91}}, "Si_O_Si_bridges": 41, "oxygens_on_one_Si": 14, "O_O_bonds": 0}, "structure_from_the_learned_potentials": {"cell_angstrom": [10.5, 10.5, 28.0], "elements": "O Si O Si O O O O O O Si O Si O O O O Si O Si O O O Si O O Si O O O O Si Si Si O O Si O Si O O O O O O O Si Si Si O Si O Si Si O Si O O O O Si O Si Si O O O O O O Si O O Hf O O Hf Hf Hf Hf O Hf O O Hf O Hf Hf Hf Hf O Hf O O O Hf O O Hf Hf O O O O O O O O O O O Hf Hf O O O O O Hf O Hf Hf O Hf Hf O O O Hf O O O O O O O Hf O O O O O O O Zr O Be Be Zr O O O O O Be O O O O Zr O O Be Zr", "tags": "01110011101001001010010001100110000011100011000111010000011110111111101121121222211212222111122112211222212212121121222121121112222112111112121111111111111111111111", "positions_angstrom": [[3.092, 1.121, 7.409], [10.355, 9.936, 9.728], [7.352, 6.768, 11.059], [6.118, 7.451, 10.236], [2.183, 6.984, 5.618], [3.866, 6.94, 7.658], [1.649, 2.3, 9.353], [9.828, 8.549, 9.062], [5.351, 6.213, 9.496], [9.058, 6.115, 8.327], [2.49, 10.174, 13.611], [5.565, 9.463, 7.25], [1.804, 0.98, 8.374], [1.107, 4.15, 11.333], [3.583, 2.873, 5.595], [0.832, 9.074, 6.256], [9.653, 3.165, 10.002], [8.568, 6.41, 6.817], [1.451, 10.199, 9.318], [7.041, 9.083, 7.812], [3.903, 4.361, 7.892], [0.376, 6.477, 10.43], [1.005, 6.893, 7.929], [4.42, 4.039, 6.378], [9.868, 6.897, 5.927], [6.384, 5.014, 12.847], [4.814, 9.604, 12.064], [9.535, 0.22, 5.248], [8.294, 2.97, 7.877], [0.489, 1.725, 11.74], [4.971, 3.017, 11.435], [8.001, 0.454, 5.781], [0.483, 0.132, 5.983], [3.167, 1.306, 5.804], [6.786, 10.088, 5.043], [8.024, 4.979, 6.194], [1.667, 5.715, 11.097], [5.276, 9.341, 13.602], [0.797, 4.862, 16.513], [7.524, 7.674, 7.058], [7.779, 2.079, 5.602], [0.487, 0.898, 7.43], [6.824, 8.635, 9.342], [8.993, 5.762, 13.059], [7.997, 10.326, 7.31], [5.934, 3.531, 6.584], [3.774, 6.914, 6.014], [8.566, 2.164, 9.297], [0.637, 2.778, 10.528], [10.395, 9.686, 11.313], [7.532, 3.424, 6.526], [1.947, 6.164, 12.646], [3.947, 5.738, 8.765], [5.308, 9.598, 5.654], [4.627, 8.132, 5.302], [0.841, 7.464, 6.405], [4.285, 0.281, 5.236], [5.531, 0.324, 11.285], [5.075, 8.228, 11.221], [9.345, 0.702, 9.427], [10.336, 0.362, 12.428], [4.343, 5.45, 5.55], [10.285, 6.977, 9.01], [7.474, 6.163, 12.545], [7.171, 2.018, 10.098], [0.916, 10.449, 13.578], [3.292, 0.85, 14.457], [2.845, 5.699, 9.98], [9.064, 2.955, 13.733], [1.712, 0.873, 5.171], [6.072, 1.862, 11.322], [3.196, 9.926, 12.172], [3.764, 3.124, 20.95], [8.602, 6.56, 15.118], [10.385, 4.759, 19.421], [8.964, 8.37, 22.905], [1.27, 1.373, 17.51], [10.261, 3.119, 22.533], [2.35, 8.371, 21.432], [5.013, 3.119, 22.535], [6.484, 10.119, 21.143], [9.239, 10.119, 18.764], [7.971, 3.113, 17.29], [9.013, 6.618, 20.947], [9.31, 3.196, 18.892], [8.964, 1.372, 22.905], [10.261, 6.618, 22.533], [10.262, 10.118, 22.534], [7.598, 1.369, 21.429], [3.817, 3.026, 18.762], [10.134, 5.026, 15.34], [6.84, 4.903, 17.444], [7.886, 1.433, 19.354], [9.013, 10.118, 20.948], [3.715, 8.372, 22.908], [2.633, 6.757, 14.562], [5.506, 0.974, 16.077], [3.714, 4.876, 22.909], [2.348, 4.872, 21.433], [3.736, 6.722, 18.556], [2.779, 8.384, 19.289], [0.905, 4.869, 22.955], [3.714, 1.372, 22.907], [8.964, 4.871, 22.906], [1.236, 6.621, 21.144], [0.648, 6.174, 17.49], [9.015, 3.12, 20.947], [6.158, 8.368, 22.953], [3.049, 4.901, 19.072], [6.486, 3.119, 21.144], [8.456, 8.313, 15.898], [5.012, 10.118, 22.534], [4.495, 9.839, 15.727], [5.777, 8.321, 15.708], [6.157, 1.369, 22.956], [0.711, 7.513, 15.207], [1.235, 3.12, 21.146], [1.236, 10.121, 21.145], [7.599, 4.869, 21.429], [10.373, 1.422, 18.954], [2.348, 1.371, 21.433], [9.562, 6.474, 18.942], [8.852, 0.547, 12.91], [7.598, 8.37, 21.43], [3.791, 10.179, 18.878], [2.959, 2.534, 16.931], [5.045, 1.333, 18.976], [3.764, 10.12, 20.949], [5.012, 6.618, 22.533], [6.485, 6.619, 21.142], [3.764, 6.622, 20.949], [5.404, 3.531, 17.715], [5.151, 9.288, 17.843], [0.906, 8.37, 22.957], [7.815, 4.833, 19.301], [2.475, 1.395, 19.23], [3.233, 2.871, 14.943], [2.992, 7.349, 16.776], [0.135, 10.282, 17.046], [0.906, 1.369, 22.957], [2.721, 10.229, 17.11], [6.157, 4.868, 22.955], [2.24, 4.975, 15.688], [6.855, 5.425, 15.473], [7.025, 8.289, 17.317], [6.749, 2.214, 12.786], [5.752, 7.869, 14.191], [5.588, 5.276, 14.296], [10.434, 4.117, 13.451], [0.47, 3.372, 17.209], [10.425, 8.344, 18.655], [7.92, 8.362, 19.256], [4.76, 3.846, 14.21], [7.727, 10.288, 17.448], [5.654, 3.567, 12.773], [2.834, 8.894, 14.594], [1.528, 3.076, 14.064], [5.645, 6.505, 18.063], [4.603, 6.597, 14.237], [6.62, 1.551, 17.647], [8.374, 6.329, 17.298], [7.197, 7.325, 13.668], [8.153, 1.835, 13.242], [1.133, 8.355, 16.909]]}, "structure_after_r2SCAN": {"cell_angstrom": [10.5, 10.5, 28.0], "elements": "O Si O Si O O O O O O Si O Si O O O O Si O Si O O O Si O O Si O O O O Si Si Si O O Si O Si O O O O O O O Si Si Si O Si O Si Si O Si O O O O Si O Si Si O O O O O O Si O O Hf O O Hf Hf Hf Hf O Hf O O Hf O Hf Hf Hf Hf O Hf O O O Hf O O Hf Hf O O O O O O O O O O O Hf Hf O O O O O Hf O Hf Hf O Hf Hf O O O Hf O O O O O O O Hf O O O O O O O Zr O Be Be Zr O O O O O Be O O O O Zr O O Be Zr", "tags": "01110011101001001010010001100110000011100011000111010000011110111111101121121222211212222111122112211222212212121121222121121112222112111112121111111111111111111111", "positions_angstrom": [[3.092, 1.121, 7.409], [10.391, 9.929, 9.734], [7.502, 6.687, 10.884], [6.207, 7.372, 10.17], [2.183, 6.984, 5.618], [3.866, 6.94, 7.658], [1.667, 2.279, 9.373], [9.84, 8.546, 9.084], [5.391, 6.161, 9.446], [9.058, 6.115, 8.327], [2.676, 10.168, 13.515], [5.565, 9.463, 7.25], [1.804, 0.98, 8.374], [1.153, 4.147, 11.302], [3.583, 2.873, 5.595], [0.832, 9.074, 6.256], [9.682, 3.18, 9.969], [8.568, 6.41, 6.817], [1.477, 10.182, 9.297], [7.041, 9.083, 7.812], [3.903, 4.361, 7.892], [0.392, 6.465, 10.42], [1.005, 6.893, 7.929], [4.42, 4.039, 6.378], [9.868, 6.897, 5.927], [6.623, 4.951, 12.68], [4.938, 9.546, 11.938], [9.535, 0.22, 5.248], [8.294, 2.97, 7.877], [0.43, 1.797, 11.79], [5.055, 2.965, 11.397], [8.001, 0.454, 5.781], [0.483, 0.132, 5.983], [3.167, 1.306, 5.804], [6.786, 10.088, 5.043], [8.024, 4.979, 6.194], [1.694, 5.718, 11.067], [5.478, 9.331, 13.453], [1.104, 4.868, 16.303], [7.524, 7.674, 7.058], [7.779, 2.079, 5.602], [0.487, 0.898, 7.43], [6.857, 8.623, 9.33], [9.232, 5.665, 12.849], [7.997, 10.326, 7.31], [5.934, 3.531, 6.584], [3.774, 6.914, 6.014], [8.607, 2.158, 9.271], [0.648, 2.783, 10.52], [10.462, 9.708, 11.321], [7.532, 3.424, 6.526], [2.115, 6.179, 12.557], [3.947, 5.738, 8.765], [5.308, 9.598, 5.654], [4.627, 8.132, 5.302], [0.841, 7.464, 6.405], [4.285, 0.281, 5.236], [5.62, 0.266, 11.144], [5.176, 8.129, 11.176], [9.404, 0.707, 9.429], [10.416, 0.345, 12.472], [4.343, 5.45, 5.55], [10.286, 6.974, 9.01], [7.713, 6.093, 12.37], [7.216, 1.99, 10.04], [1.108, 10.471, 13.517], [3.532, 0.855, 14.279], [2.851, 5.698, 9.946], [9.087, 2.88, 13.835], [1.712, 0.873, 5.171], [6.143, 1.802, 11.264], [3.323, 9.856, 12.062], [4.161, 3.164, 20.712], [8.974, 6.632, 14.888], [10.732, 4.797, 19.19], [9.362, 8.41, 22.666], [1.61, 1.393, 17.292], [10.658, 3.159, 22.295], [2.747, 8.412, 21.194], [5.41, 3.16, 22.296], [6.882, 10.16, 20.904], [9.596, 10.151, 18.523], [8.317, 3.158, 17.063], [9.411, 6.659, 20.709], [9.672, 3.231, 18.652], [9.361, 1.412, 22.666], [10.658, 6.659, 22.294], [10.66, 10.159, 22.295], [7.995, 1.41, 21.191], [4.181, 3.059, 18.528], [10.42, 5.01, 15.156], [7.186, 4.944, 17.202], [8.253, 1.48, 19.11], [9.41, 10.158, 20.709], [4.112, 8.412, 22.67], [2.925, 6.741, 14.394], [5.862, 0.994, 15.826], [4.112, 4.916, 22.671], [2.746, 4.913, 21.195], [4.089, 6.744, 18.343], [3.171, 8.42, 19.067], [1.302, 4.91, 22.717], [4.112, 1.413, 22.669], [9.362, 4.911, 22.667], [1.633, 6.662, 20.906], [0.975, 6.188, 17.26], [9.412, 3.16, 20.708], [6.555, 8.409, 22.715], [3.409, 4.932, 18.86], [6.884, 3.159, 20.906], [8.757, 8.382, 15.633], [5.41, 10.159, 22.296], [4.824, 9.871, 15.517], [6.073, 8.31, 15.51], [6.554, 1.409, 22.717], [0.922, 7.493, 15.003], [1.633, 3.16, 20.907], [1.633, 10.162, 20.906], [7.996, 4.91, 21.191], [10.739, 1.446, 18.736], [2.745, 1.411, 21.195], [9.899, 6.505, 18.696], [8.965, 0.455, 13.056], [7.995, 8.41, 21.192], [4.15, 10.22, 18.646], [3.291, 2.561, 16.722], [5.408, 1.379, 18.729], [4.161, 10.161, 20.711], [5.409, 6.659, 22.295], [6.882, 6.659, 20.904], [4.162, 6.663, 20.711], [5.747, 3.58, 17.473], [5.525, 9.36, 17.61], [1.304, 8.41, 22.719], [8.188, 4.895, 19.055], [2.841, 1.427, 19.003], [3.458, 2.888, 14.75], [3.296, 7.334, 16.57], [0.481, 10.307, 16.82], [1.304, 1.409, 22.719], [3.076, 10.265, 16.897], [6.554, 4.909, 22.717], [2.546, 4.963, 15.479], [7.17, 5.453, 15.251], [7.361, 8.335, 17.075], [6.86, 2.123, 12.709], [6.03, 7.843, 14.011], [5.88, 5.274, 14.138], [10.512, 3.929, 13.371], [0.8, 3.389, 17.01], [10.789, 8.374, 18.417], [8.296, 8.395, 19.015], [4.995, 3.881, 14.079], [8.086, 10.327, 17.224], [5.823, 3.542, 12.678], [3.032, 8.898, 14.504], [1.679, 3.002, 14.005], [5.991, 6.546, 17.846], [4.881, 6.595, 14.038], [6.975, 1.591, 17.397], [8.715, 6.386, 17.031], [7.473, 7.303, 13.453], [8.221, 1.746, 13.296], [1.449, 8.381, 16.66]]}, "run_times": ["melt and quench of 2 cells with the learned potential PET-MAD, 64 runs (164 atoms): 2,131 to 5,766 s each on 4 vCPUs (AMD EPYC, Intel Xeon).", "r²SCAN relaxation, 128 runs (164 atoms): 101 to 643 s each on 16 vCPUs (AMD EPYC, Intel Xeon).", "HSE06 single point, 4 runs (164 atoms): 531 to 794 s each on 16 vCPUs (AMD EPYC, Intel Xeon)."]}